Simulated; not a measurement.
{"formula": "Nb3Au", "space_group": "Pm-3n", "property": "formation and cohesive energy", "units": {"formation energy": "eV per atom", "cohesive energy": "eV per atom"}, "notes": ["The measured volume is a single paper's, mostly at room temperature, and other papers' can differ from it by 1 or 2%.", "These energies are for 0 K, without zero-point motion, and without spin–orbit coupling unless their method names it.", "The starting structure is a measured one from the Crystallography Open Database, with 8 atoms in the primitive cell.", "Each ground state has the lowest of a few collinear magnetic orders, which needn't be the real crystal's.", "A method without structure_from relaxed the crystal itself. Its time sums all of its runs on this crystal, with any search of magnetic orders. A method with structure_from starts from that ground state, whose runs its time leaves out, and so does one with relaxed_again_from, which then relaxes the crystal by its own method. Runs on elements and free atoms, which many crystals share, are mostly left out too. Machines differ, so like runs' times can differ severalfold. K-points are counted before symmetry."], "calculated": {"the local density approximation": [{"method": "LDA", "program": "our DFT code", "notes": ["Its PAW files were made for PBE, and in tests two programs' LDA formation energies typically differed by 0.01 eV per atom, and by 0.02 in oxides."], "values": {"formation energy": -0.143}, "volume_above_measured_percent": -3.9, "magnetic_order": "none", "vCPU_hours": 0.16, "longest_run": "Our DFT code, LDA single point (16 atoms, 128 k-points, spin-polarised, light settings): 38 s on 4 vCPUs (Intel Xeon)"}], "GGAs": [{"method": "AM05", "program": "VASP 6.6.1", "values": {"formation energy": -0.127}, "volume_above_measured_percent": -2.2, "magnetic_order": "none"}, {"method": "BLYP", "program": "our DFT code", "values": {"formation energy": -0.085}, "volume_above_measured_percent": 6.2, "magnetic_order": "none", "vCPU_hours": 0.19, "longest_run": "Our DFT code, BLYP single point (16 atoms, 128 k-points, spin-polarised, light settings): 32 s on 4 vCPUs (Intel Xeon)"}, {"method": "PBE", "program": "our DFT code", "values": {"formation energy": -0.109}, "volume_above_measured_percent": 1.6, "magnetic_order": "none", "vCPU_hours": 0.21, "longest_run": "Our DFT code, PBE single point (16 atoms, 128 k-points, spin-polarised, light settings): 43 s on 4 vCPUs (Intel Xeon)"}, {"method": "PBEsol", "program": "our DFT code", "values": {"formation energy": -0.133}, "volume_above_measured_percent": -1.9, "magnetic_order": "none", "vCPU_hours": 0.15, "longest_run": "Our DFT code, PBEsol single point (16 atoms, 128 k-points, spin-polarised, light settings): 18 s on 4 vCPUs (AMD EPYC)"}, {"method": "revPBE", "program": "our DFT code", "values": {"formation energy": -0.101}, "volume_above_measured_percent": 2.9, "magnetic_order": "none", "vCPU_hours": 0.23, "longest_run": "Our DFT code, revPBE single point (16 atoms, 128 k-points, spin-polarised, light settings): 38 s on 4 vCPUs (Intel Xeon)"}, {"method": "RPBE", "program": "our DFT code", "values": {"formation energy": -0.097}, "volume_above_measured_percent": 3.4, "magnetic_order": "none", "vCPU_hours": 0.24, "longest_run": "Our DFT code, RPBE single point (16 atoms, 128 k-points, spin-polarised, light settings): 36 s on 4 vCPUs (Intel Xeon)"}], "GGAs with dispersion forces": [{"method": "BEEF-vdW", "program": "VASP 6.6.1", "values": {"formation energy": -0.047}, "volume_above_measured_percent": 2.5, "magnetic_order": "none"}, {"method": "optB86b-vdW", "program": "VASP 6.6.1", "values": {"formation energy": -0.113}, "volume_above_measured_percent": -0.2, "magnetic_order": "none"}, {"method": "optB88-vdW", "program": "VASP 6.6.1", "values": {"formation energy": -0.102}, "volume_above_measured_percent": 1.5, "magnetic_order": "none"}, {"method": "PBE+D3", "program": "our DFT code", "values": {"formation energy": -0.113}, "volume_above_measured_percent": -2.0, "magnetic_order": "none", "vCPU_hours": 0.19, "longest_run": "Our DFT code, PBE+D3 single point (16 atoms, 128 k-points, spin-polarised, light settings): 30 s on 4 vCPUs (Intel Xeon)"}, {"method": "rev-vdW-DF2", "program": "VASP 6.6.1", "values": {"formation energy": -0.112}, "volume_above_measured_percent": 0.0, "magnetic_order": "none"}, {"method": "revPBE+D3", "program": "our DFT code", "values": {"formation energy": -0.111}, "volume_above_measured_percent": -3.9, "magnetic_order": "none", "vCPU_hours": 0.2, "longest_run": "Our DFT code, revPBE+D3 single point (16 atoms, 128 k-points, spin-polarised, light settings): 29 s on 4 vCPUs (Intel Xeon)"}, {"method": "rVV10", "program": "VASP 6.6.1", "values": {"formation energy": -0.074}, "volume_above_measured_percent": 4.1, "magnetic_order": "none"}, {"method": "vdW-DF-cx", "program": "VASP 6.6.1", "values": {"formation energy": -0.121}, "volume_above_measured_percent": -1.4, "magnetic_order": "none"}, {"method": "vdW-DF2", "program": "VASP 6.6.1", "values": {"formation energy": -0.031}, "volume_above_measured_percent": 9.0, "magnetic_order": "none"}, {"method": "vdW-DF3-opt2", "program": "VASP 6.6.1", "values": {"formation energy": -0.113}, "volume_above_measured_percent": -0.3, "magnetic_order": "none"}], "meta-GGAs": [{"method": "LAK", "program": "VASP 6.6.1", "values": {"formation energy": -0.09}, "volume_above_measured_percent": 4.7, "magnetic_order": "ferromagnetic, undecided"}, {"method": "MS2", "program": "VASP 6.6.1", "values": {"formation energy": -0.148}, "volume_above_measured_percent": -1.0, "magnetic_order": "none"}, {"method": "OFR2", "program": "VASP 6.6.1", "notes": ["In our tests this functional took one or more elements, which it isn't run on, to energies that seem too low by over 0.1 eV per atom. A compound could do the same."], "values": {"formation energy": -0.124}, "volume_above_measured_percent": -0.6, "magnetic_order": "none"}, {"method": "revTPSS", "program": "VASP 6.6.1", "notes": ["In our tests this functional took one or more elements, which it isn't run on, to energies that seem too low by over 0.1 eV per atom. A compound could do the same."], "values": {"formation energy": -0.111}, "volume_above_measured_percent": -1.1, "magnetic_order": "none"}, {"method": "r²SCAN", "program": "our DFT code", "values": {"formation energy": -0.129, "cohesive energy": 5.81}, "volume_above_measured_percent": 0.6, "magnetic_order": "ferromagnetic, undecided", "vCPU_hours": 0.7, "longest_run": "Our DFT code, r²SCAN single point (16 atoms, 128 k-points, spin-polarised, light settings): 2.1 min on 4 vCPUs (Intel Xeon)"}, {"method": "r²SCAN", "program": "VASP 6.6.1", "values": {"formation energy": -0.125, "cohesive energy": 5.78}, "volume_above_measured_percent": 0.5, "magnetic_order": "ferromagnetic, undecided"}, {"method": "r²SCAN+D3", "program": "our DFT code", "values": {"formation energy": -0.13}, "volume_above_measured_percent": -1.0, "magnetic_order": "ferromagnetic, undecided", "vCPU_hours": 0.29, "longest_run": "Our DFT code, r²SCAN+D3 single point (16 atoms, 128 k-points, spin-polarised, light settings): 61 s on 4 vCPUs (Intel Xeon)"}, {"method": "r²SCAN+D4", "program": "our DFT code", "values": {"formation energy": -0.129}, "volume_above_measured_percent": 0.0, "magnetic_order": "ferromagnetic, undecided", "vCPU_hours": 0.34, "longest_run": "Our DFT code, r²SCAN+D4 single point (16 atoms, 128 k-points, spin-polarised, light settings): 47 s on 4 vCPUs (Intel Xeon)"}, {"method": "r²SCAN+rVV10", "program": "our DFT code", "values": {"formation energy": -0.133, "cohesive energy": 6.16}, "volume_above_measured_percent": -0.3, "magnetic_order": "ferromagnetic, undecided", "vCPU_hours": 0.47, "longest_run": "Our DFT code, r²SCAN+rVV10 single point (8 atoms, 256 k-points, spin-polarised, light settings): 30 s on 4 vCPUs (Intel Xeon)"}, {"method": "SCAN", "program": "VASP 6.6.1", "values": {"formation energy": -0.25}, "volume_above_measured_percent": -0.8, "magnetic_order": "ferromagnetic, undecided"}, {"method": "r²SCAN+rVV10, corrected for spin–orbit coupling", "program": "our DFT code", "structure_from": "r²SCAN+rVV10", "spin_orbit_shift_from": {"formation energy": "r²SCAN+rVV10+SOC in our DFT code"}, "values": {"formation energy": -0.165}, "vCPU_hours": 0.36, "longest_run": "Our DFT code, r²SCAN+rVV10+SOC single point with density of states (8 atoms, 128 k-points, 1,024-point k-mesh for the density of states): 80 s on 16 vCPUs (Intel Xeon)"}, {"method": "r²SCAN, corrected for spin–orbit coupling", "program": "our DFT code", "structure_from": "r²SCAN", "spin_orbit_shift_from": {"formation energy": "r²SCAN+SOC in our DFT code"}, "values": {"formation energy": -0.162}, "vCPU_hours": 0.36, "longest_run": "Our DFT code, r²SCAN+SOC single point with density of states (8 atoms, 128 k-points, 1,024-point k-mesh for the density of states): 81 s on 16 vCPUs (Intel Xeon)"}], "hybrid functionals": [{"method": "B3LYP", "program": "our DFT code", "values": {"formation energy": -0.097}, "volume_above_measured_percent": 3.7, "magnetic_order": "ferromagnetic", "vCPU_hours": 4.1, "longest_run": "Our DFT code, B3LYP single point (8 atoms, 5×5×5 k-mesh, spin-polarised): 5.5 min on 16 vCPUs (AMD EPYC)"}, {"method": "HSE06", "program": "our DFT code", "values": {"formation energy": -0.114}, "volume_above_measured_percent": -0.1, "magnetic_order": "ferromagnetic", "vCPU_hours": 2.2, "longest_run": "Our DFT code, HSE06 relaxation (8 atoms, 5×5×5 k-mesh, spin-polarised, 4 steps): 3.5 min on 16 vCPUs (Intel Xeon)"}, {"method": "HSE06+D3", "program": "our DFT code", "values": {"formation energy": -0.121}, "volume_above_measured_percent": -4.7, "magnetic_order": "ferromagnetic", "vCPU_hours": 2.9, "longest_run": "Our DFT code, HSE06+D3 relaxation (8 atoms, 5×5×5 k-mesh, spin-polarised, 5 steps): 5.5 min on 16 vCPUs (AMD EPYC)"}, {"method": "HSEsol", "program": "our DFT code", "values": {"formation energy": -0.127}, "volume_above_measured_percent": -2.2, "magnetic_order": "ferromagnetic", "vCPU_hours": 3.1, "longest_run": "Our DFT code, HSEsol relaxation (8 atoms, 5×5×5 k-mesh, spin-polarised, 5 steps): 4.9 min on 16 vCPUs (Intel Xeon)"}, {"method": "PBE0", "program": "our DFT code", "values": {"formation energy": -0.116}, "volume_above_measured_percent": -0.1, "magnetic_order": "ferromagnetic", "vCPU_hours": 3.8, "longest_run": "Our DFT code, PBE0 relaxation (8 atoms, 5×5×5 k-mesh, spin-polarised, 4 steps): 7.8 min on 16 vCPUs (Intel Xeon)"}, {"method": "r²SCAN0", "program": "our DFT code", "values": {"formation energy": -0.149}, "volume_above_measured_percent": -0.4, "magnetic_order": "ferromagnetic", "vCPU_hours": 3.0, "longest_run": "Our DFT code, r²SCAN0 relaxation (8 atoms, 5×5×5 k-mesh, spin-polarised, 5 steps): 5.2 min on 16 vCPUs (Intel Xeon)"}, {"method": "r²SCANh", "program": "our DFT code", "values": {"formation energy": -0.136}, "volume_above_measured_percent": 0.4, "magnetic_order": "ferromagnetic", "vCPU_hours": 1.9, "longest_run": "Our DFT code, r²SCANh relaxation (8 atoms, 5×5×5 k-mesh, spin-polarised, 4 steps): 3.7 min on 16 vCPUs (Intel Xeon)"}, {"method": "HSE06, corrected for spin–orbit coupling", "program": "our DFT code", "structure_from": "HSE06", "spin_orbit_shift_from": {"formation energy": "r²SCAN+SOC in our DFT code"}, "values": {"formation energy": -0.147}, "vCPU_hours": 0.41, "longest_run": "Our DFT code, r²SCAN+SOC single point with density of states (8 atoms, 128 k-points, 1,024-point k-mesh for the density of states): 92 s on 16 vCPUs (Intel Xeon)"}]}}